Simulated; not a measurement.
{"property": "XPS core-level shifts at a defect", "host": "rutile TiO₂", "formula": "TiO2", "space_group": "P4_2/mnm", "defect": "Al on a site of Ti next to Mg on a site of Ti", "symbol": "Al_Ti–Mg_Ti(-3)", "charge": -3, "series": ["Core-level shifts of Al in rutile TiO₂", "Core-level shifts of Mg in rutile TiO₂", "Core-level shifts of the host's atoms around a guest on a site of Ti next to Mg on a site of Ti in rutile TiO₂"], "method": "Every value is calculated by DFT, and not measured, in the plane-wave PAW program VASP 6.6.1. The cell has 144 sites, on a lattice from r²SCAN in our DFT code, with one mean-value k-point, a cutoff of 410 eV and the PAW files Al_GW, Mg_GW, O and Ti_sv. The start is the lowest state of this charge in an earlier search of many sites, shapes and spins, in r²SCAN and HSE06. Its relaxation is in the meta-GGA r²SCAN, as a closed shell. That state's bonds, charges and core levels are used to choose at most three atoms, within 5.5 Å of the defect. On that structure, r²SCAN, the screened hybrid HSE06 and the GGA PBEsol give each one's binding energy as the difference of two total energies (ΔSCF), without and with a whole core hole. Its electron leaves the cell, the valence electrons relax, and the atoms and the other core electrons are held. The hole has no spin, and there is no spin–orbit coupling. Such an energy holds a constant of the PAW file, so only its shift is given, from a reference in the same supercell. Our own code aligns each cell with the perfect one by its far atoms' core levels, and takes out the potential of a charged defect's images, as Kumagai and Oba's point charges (Phys. Rev. B 89, 195205) in the crystal's calculated static permittivity. Bader charges are from critic2, with the smooth valence density summed in the whole density's basins, so they can differ from all-electron ones. The warm-ups start from neutral atoms' density, which in a charged cell draws a harmless warning from VASP's mixer (BRMIX).", "definitions": "A positive shift is to a higher binding energy. It's that between two peaks of one sample, with one Fermi level, in the limit of few defects. A defect that moves the Fermi level also moves all the peaks together, which isn't counted. A charged defect's own potential is counted, with no screening by free carriers or by a nearby defect of the other sign. The initial-state part is from the Kohn–Sham core level in the ground state, and the screening part is the rest, which is negative where the electrons screen the hole better than at the reference. The final state is the one that an SCF with a closed shell reached, and there are no satellites, widths or intensities. Few atoms lie beside a dilute defect, so a shift doesn't show that its peak could be seen. A small v is a vacancy.", "lab_check": "This method missed its lab check, whose mark was a mean miss of 25%. On 36 shifts of a host's atom with one or two known bonds changed, r²SCAN's mean miss was 0.63 eV, or 56% of the measured shifts' mean size (59% in HSE06 and 52% in PBEsol). Of the 34 that were measured at 0.3 eV or more, it gave 33 the right sign and 1 almost no shift, but it gave the smaller shift of Si–H in silicon the wrong sign. All are lines of O, C, Si, Ge or As, so no metal's line was checked, and none was measured at a lone defect in a bulk crystal. They are of the same bond at a surface, at an interface or in a film, where its strain, screening and charge differ. Our shift was too large in 13 of the 14 where our defect was charged (mostly O–H), and too small in 15 of the 22 where it was neutral. On 6 shifts between two forms of a guest, mostly in heavily doped or implanted samples, r²SCAN's mean miss was 2.55 eV (89%), with every sign right. Most of that miss is from two shifts in SiO₂ between forms of opposite charge, which it made about 2.5 times too large.", "known_error": "In our tests in r²SCAN, a cell about twice as large moved 35 shifts at 16 charged defects by a mean 0.02 eV (1.5% of their mean size) and at most 0.08, and 12 shifts at 6 neutral ones by a mean 0.04 eV (6%) and at most 0.15, at a deep defect in silicon. A cutoff of 600 eV with harder PAW files for the light elements moved 20 shifts by a mean 0.01 eV (0.7%). Like atoms' core levels in the perfect cells differ by up to 0.04 eV, and mostly by under 0.01, so a shift of under 0.1 eV means little. Searching 61 defects again, with three times the random moves, found a lower state at 7 of their 183 stable charges (4%).", "notes": ["In our tests on a few gas molecules, the frozen core of this PAW file for Al put two Al 2p shifts a mean 0.15 eV (12%) off all-electron ΔSCF's in PySCF.", "In our test on one pair of gas molecules, the frozen core of this PAW file for Mg made the Mg 2p shift 13% larger than all-electron ΔSCF's in PySCF."], "lines": [{"line": "Al 2p", "atom": "Al1", "which": "the defect's own Al", "neighbours_in_r²SCAN": "6 O at 1.87 to 1.95 Å", "Bader_charge_in_r²SCAN_e": 2.52, "against": "the line of Al_Ti(-1) in the same crystal", "shift_eV": {"r²SCAN": -0.13, "HSE06": -0.14, "PBEsol": -0.1}, "agreement_between_methods": "The three methods don't settle the sign, as at least one is within 0.1 eV of zero. They span 0.04 eV, or 32% of their mean size.", "parts_in_r²SCAN_eV": {"initial_state": -0.14, "screening": 0.01}, "alignment_and_images_included_in_r²SCAN_eV": -0.02, "reference_sites_in_r²SCAN": [{"neighbours": "6 O at 1.91 to 1.95 Å", "Bader_charge_e": 2.52}]}, {"line": "Mg 2p", "atom": "Mg2", "which": "the defect's own Mg", "neighbours_in_r²SCAN": "6 O at 2.03 to 2.07 Å", "Bader_charge_in_r²SCAN_e": 1.69, "against": "the line of Mg_Ti(-2) in the same crystal", "shift_eV": {"r²SCAN": -0.02, "HSE06": -0.02, "PBEsol": -0.01}, "agreement_between_methods": "The three methods agree that it's within 0.1 eV of zero. They span 0.01 eV.", "parts_in_r²SCAN_eV": {"initial_state": -0.03, "screening": 0.01}, "alignment_and_images_included_in_r²SCAN_eV": -0.01, "reference_sites_in_r²SCAN": [{"neighbours": "6 O at 2.03 to 2.04 Å", "Bader_charge_e": 1.69}]}, {"line": "O 1s", "atom": "O4", "which": "the O whose bonds the defect changes most, or one of several such, which is on or near a site of its own, 1.9 Å from the nearest part of the defect", "neighbours_in_r²SCAN": "1 Ti at 1.79 Å, 1 Al at 1.87 Å and 1 Mg at 2.03 Å", "Bader_charge_in_r²SCAN_e": -1.3, "against": "the line of O in the perfect crystal", "shift_eV": {"r²SCAN": -0.2, "HSE06": -0.29, "PBEsol": -0.15}, "agreement_between_methods": "The three methods agree on the sign. They span 0.14 eV, or 66% of their mean size.", "parts_in_r²SCAN_eV": {"initial_state": -0.63, "screening": 0.43}, "alignment_and_images_included_in_r²SCAN_eV": -0.04, "reference_sites_in_r²SCAN": [{"neighbours": "3 Ti at 1.95 to 1.98 Å", "Bader_charge_e": -1.17}]}], "structure_in_r²SCAN": {"shape": "One Al lies on a 6-fold site of Ti, with 6 O at 1.87 to 1.95 Å. One Mg lies on a 6-fold site of Ti, with 6 O at 2.03 to 2.07 Å. Those two atoms are 2.92 Å apart.", "largest_force_eV_per_Å": 0.02, "triplet_above_the_closed_shell_at_this_structure_and_k_point_eV": 2.34, "nearest_and_most_shifted_atoms": {"columns": "atom, x, y and z (Å from the defect's middle), Bader charge (e), and initial-state shift (eV; Al 2p, Mg 2p, O 1s and Ti 2p) from its own site in the perfect crystal, or for one of the defect's own atoms from its reference", "rows": ["Al1 0.001 0.000 -1.459 +2.52 -0.14", "Mg2 -0.001 0.000 1.459 +1.69 -0.03", "O3 0.911 -0.912 -0.108 -1.30 -0.63", "O4 -0.911 0.913 -0.109 -1.30 -0.63", "O5 -0.888 0.890 -2.904 -1.28 -0.24", "O6 0.890 -0.891 -2.903 -1.28 -0.25", "O7 -1.380 -1.381 -1.465 -1.25 -0.11", "O8 1.382 1.382 -1.465 -1.25 -0.11", "O9 -1.433 -1.433 1.505 -1.17 -0.15", "O10 1.432 1.433 1.505 -1.17 -0.15", "O11 -0.928 0.931 3.053 -1.19 -0.32", "O12 0.929 -0.929 3.053 -1.19 -0.32", "Ti13 0.005 -0.001 -4.372 +2.33 -0.01", "Ti14 -0.002 0.001 4.379 +2.32 -0.25", "Ti15 -2.173 2.179 0.015 +2.30 -0.36", "Ti16 2.172 -2.179 0.015 +2.30 -0.36"]}, "references": {"Al_Ti(-1)": "One Al lies on a 6-fold site of Ti, with 6 O at 1.91 to 1.95 Å.", "Mg_Ti(-2)": "One Mg lies on a 6-fold site of Ti, with 6 O at 2.03 to 2.04 Å."}, "primitive_cell_Å": ["0.0000 0.0000 2.9532", "4.5962 0.0000 0.0000", "0.0000 4.5962 0.0000"], "supercell_matrix": [[3, 0, 2], [-3, 2, 0], [-3, 0, 2]], "nearest_image_Å": 12.8}, "run_times": ["r²SCAN relaxation in VASP, with core levels and a triplet's single point, 3 runs (144 atoms): 1,209 to 1,416 s each on 16 vCPUs (AMD EPYC, Intel Xeon).", "r²SCAN relaxation of the perfect cell in VASP, with core levels and Bader charges (144 atoms): 364 s on 16 vCPUs (AMD EPYC).", "r²SCAN single point in VASP, and its Bader charges in critic2, 4 runs (144 atoms): 232 to 332 s each on 16 vCPUs (AMD EPYC, Intel Xeon).", "r²SCAN single points without a core hole and with each, in VASP, from a semilocal warm-up, 4 runs (144 atoms): 408 to 1,012 s each on 16 vCPUs (AMD EPYC, Intel Xeon).", "HSE06 single point without a core hole, in VASP, from a semilocal warm-up, 4 runs (144 atoms): 1,657 to 2,590 s each on 16 vCPUs (AMD EPYC).", "HSE06 single point with a core hole, in VASP, from a semilocal warm-up, 6 runs (144 atoms): 1,793 to 3,038 s each on 16 vCPUs (AMD EPYC).", "PBEsol single points without a core hole and with each, in VASP, from a semilocal warm-up, 4 runs (144 atoms): 181 to 465 s each on 16 vCPUs (AMD EPYC, Intel Xeon).", "PBEsol single point without a core hole, in VASP, from a semilocal warm-up (144 atoms): 177 s on 16 vCPUs (AMD EPYC)."]}